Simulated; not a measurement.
{"formula": "Fe(SO4)2", "space_group": "C2/m", "property": "orbital make-up of the electronic states", "method": {"name": "r²SCAN+U+rVV10 (U = 2.5 eV on Fe), with Löwdin's projections of the states", "program": "our DFT code", "known_error": "In our tests on eleven compounds of Cr to Ni, VASP's U, which acts on other orbitals than our DFT code's, gave the d states 1 to 9 points more of the valence edge, in one made the lowest empty state another band's, and moved the d states' centre up by up to 0.4 eV and the anion's p down by up to 0.6 in the five where those were compared, while another choice of orbitals often changes a share by 10 to 60% of itself."}, "notes": ["Our DFT code projects the states on free atoms' orbitals, made orthogonal by Löwdin's method, and our own script averages over energy, so counts and shares are approximate.", "A shell's centre is the mean energy of the middle 80% of its filled states, over all its element's atoms, and its marks are the means around their 10% and 90% points. Its count includes its share of the bonds, so a formally empty shell has one too.", "What a shell has below the lowest energy that is counted, as in the 2s bands of N, O and F, is left out, so its count can be short.", "Energies are from the valence-band top, and states are counted down to −12 eV. A shell may have gaps between its marks, so its centre is a mean and needn't be a level. Weight in a distant band can pull a mark far out, and the centre too.", "The U lowers the filled states of the shell that it acts on and raises the empty ones, so these figures depend on its size.", "The shares of the highest filled and the lowest empty state are means over any states that are degenerate with them. Those within 0.3 eV can differ, since a flatter band nearby can outweigh that state.", "The rest of the states lies in shells that aren't named, such as most elements' outer s, or in no orbital, as between the atoms. Most metals' empty p shells aren't projected on, so their neighbours' counts and shares take in part of that weight.", "The remaining notes are on the crystal's structure and ground state.", "In our tests on oxides, the gap in r²SCAN with a U missed measured ones by 0.5 eV on average, and was about as often too wide as too narrow.", "r²SCAN+U+rVV10 can choose the wrong magnetic order, or give one to a crystal that really has none."], "caution": "The crystal's structure or ground state is in some doubt; see the notes after the results.", "values": {"filled_shells": {"Fe 3d": {"electrons_per_atom": 5.6, "centre_eV": -5.92, "lower_mark_eV": -7.8, "upper_mark_eV": -2.2}, "S 3p": {"electrons_per_atom": 1.2, "centre_eV": -6.01, "lower_mark_eV": -7.5, "upper_mark_eV": -2.9}, "O 2p": {"electrons_per_atom": 4.8, "centre_eV": -2.98, "lower_mark_eV": -7.2, "upper_mark_eV": -0.4}}, "shares_within_0.3_eV_of_the_valence_band_top_percent": {"O 2p": 96, "Fe 3d": 3, "the rest": 1}, "shares_within_0.3_eV_of_the_conduction_band_bottom_percent": {"O 2p": 79, "Fe 3d": 19, "the rest": 2}, "shares_of_the_highest_filled_state_percent": {"O 2p": 96, "Fe 3d": 3, "the rest": 1}, "shares_of_the_lowest_empty_state_percent": {"O 2p": 78, "Fe 3d": 20, "the rest": 2}}, "structure": {"cell": {"a": 9.191, "b": 6.62, "c": 4.612, "beta": 96.75}, "sites": [["Fe", "2a", 0, 0, 0], ["S", "4i", 0.2014, 0, 0.6581], ["O", "4i", 0.1661, 0, 0.3399], ["O", "4i", 0.3541, 0, 0.7504], ["O", "8j", 0.118, 0.1727, 0.7894]], "relaxed_in": "r²SCAN+U+rVV10 (U = 2.5 eV on Fe)", "starting_structure": "a calculated one from the Alexandria database"}, "ground_state": {"method": "r²SCAN+U+rVV10", "program": "our DFT code", "energy_above_hull_meV_per_atom": 153, "magnetic_order": "antiferromagnetic"}, "notes_on_the_results": {"notes": ["The remaining notes are on the crystal's structure and ground state.", "The crystal's relaxation moved far from the starting structure."]}, "run_times": {"this_property": ["Our DFT code, r²SCAN+U+rVV10 single point with density of states (22 atoms, 6×6×6 k-mesh, 11×11×11 k-mesh for the density of states, spin-polarised): 1.8 min on 16 vCPUs (Intel Xeon)."]}}